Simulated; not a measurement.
{"film": "amorphous In–Zn oxide (In:Zn = 1:3)", "defect": "an oxygen vacancy", "method": "Plane-wave PAW DFT in VASP 6.6.1, with the potentials In_d, Ga_d_GW, Zn, O and H, at 450 eV, in a periodic amorphous cell of about 72 metal atoms, made self-consistent at the one k-point (¼, ¼, ¼). Each run begins with a rough one in PBEsol, which in a charged cell gives a BRMIX warning, as it starts from neutral atoms. Every run is a single point at a structure that r²SCAN relaxed in our DFT code, in a cell that a learned potential had quenched. A defect's structure is a minimum from a search about one site. It needn't be the lowest there, nor its charge the stable one. The cell has one defect for about 100 O, and a uniform background cancels any charge. Its O are matched to the perfect film's by the least movement, which also names any vacant site, and a distance from the defect is from the nearest of that site and its H. The O K edge is the absorption of X-rays by one O's 1s electron, in the dipole approximation, as the mean of three polarisations. The cell is made self-consistent, without spin, with a whole 1s electron or half of one taken from that O and from the cell, in the meta-GGA r²SCAN or LAK. With that density held, the empty levels are found at four special k-points. A line's energy is its level, plus the cost in total energy of the whole hole in the same functional, plus one constant for each method, which puts crystalline ZnO's highest peak at 537.6 eV, the median of seven published spectra, which span 1.1 eV. Lines are Gaussians, 1 eV wide at half height, and there are no vibrations or excitations of a second electron. Everything is for 528 to 548 eV. The edge is where the cross-section first reaches 0.25 Mb, the mean energy is weighted by it, and a peak is a maximum that stands out by 3% of the highest. An initial-state shift is the depth of r²SCAN's 1s level with no hole, less the mean in the perfect cell. For that, the levels of the half of the atoms that lie furthest from the defect are aligned with the perfect cell's. The O is the hydroxyl's, or at a vacancy the one within 4 Å whose level the vacancy changes most, up or down. It's compared with the O at the same site of the perfect film. A film's spectrum would be the mean over all its O. The initial-state shifts aren't corrected for the charged defect's periodic images or background. In, Ga and Zn count as bonded to O within 2.65, 2.35 and 2.5 Å, and to H within 2.45, 2.2 and 2.25, and H to O within 1.3.", "film's_making": "The film is modelled by 7 cubic, periodic and stoichiometric cells of 153 atoms, with no surface and no hydrogen of their own. A learned potential cooled each from a melt, at 30 K/ps from 1,900 to 700 K, at no pressure. Most compositions were cooled more slowly, but those like this one then tend to crystallise. 3 more of this film's cells were dropped for beginning to crystallise. r²SCAN relaxed the cells to zero pressure, though a cube keeps a shear stress of about 1 GPa, and aged them: it put a vacancy (neutral, and +2) or a proton at each O, or a hydride beside each metal atom, relaxed, undid that and relaxed again, and kept any form that was over 0.04 eV lower with no O–O or metal–metal bond. A wider search can still find lower ones. A sputtered or ALD film isn't made so, and its structure may differ.", "known_errors": "At three sites in r²SCAN with a whole hole, a 3×3×3 mesh in place of the four k-points changed the cross-section by 1% on average, and moved the edge and peaks by at most 0.1 eV, though a faint peak can come or go. No larger cell was tried, and no second code has repeated a spectrum.", "lab_check": "Six measured peaks of crystalline β-Ga₂O₃, In₂O₃ and Mg(OH)₂ were compared with our nearest ones. On the scale that we had fixed beforehand, from the highest peaks of ZnO and MgO, r²SCAN's with a whole hole were 1.0 eV off on average, or 30% of the peaks' spacing, which misses our bar of 15%. That matched different peaks of MgO, so after seeing the spectra we set the scale here on ZnO alone. On it the miss is 0.5 eV (15%) with a whole hole in either functional, which is no fresh test. Half a hole does as well on the oxides, but gives no separate first peak in the hydroxide. The heights weren't checked, and we found no measured spectrum of a film like these or of a defect.", "series": "O K edges: oxygen vacancies in amorphous In–Zn oxide (In:Zn = 1:3)", "cell": {"name": "cell 6, site 74, from a later search", "atoms_with_no_defect": "In18 Zn54 O81", "side_Å": 12.46, "film's_density_g/cm³": 6.03}, "charge": "+2", "metals_about_the_vacant_site_in_the_perfect_film": "InZn3", "atoms_within_4_Å_of_the_defect_or_described_below,_by_their_numbers_in_this_cell,_xyz_in_Å": "the vacant site: 0.00 0.00 0.00; O 138: -1.32 0.69 0.11; Zn 51: -0.60 0.32 1.96; Zn 68: -0.53 1.57 -1.34; In 9: -2.05 -1.43 -0.15; Zn 32: 2.60 0.54 -0.92; O 127: -1.73 -1.29 1.95; O 148: 2.48 1.32 0.82; O 140: -0.61 -3.06 0.02; In 13: 1.55 -2.88 -0.12; O 111: 2.94 -1.39 -0.64; O 150: -2.00 -1.56 -2.22; O 142: 2.03 0.12 -2.74; Zn 45: -2.52 2.05 1.13; O 78: 0.34 3.27 -1.03; Zn 25: 1.58 3.10 0.55; O 110: 0.50 0.16 3.52; Zn 19: -0.68 -2.90 2.06; O 72: 1.28 -2.72 2.06; O 84: -0.39 1.80 -3.18; Zn 47: -0.37 -2.31 -2.96; O 133: -1.93 1.44 3.02; O 114: 1.32 -2.84 -2.29; O 149: 0.95 3.07 2.38", "O": "atom 138", "is": "the most changed O within 4 Å", "neighbours_(and_how_many_O_each_metal_has)": "Zn at 1.87 Å (3 O), Zn at 2.02 Å (4 O), Zn at 2.08 Å (4 O), In at 2.26 Å (5 O)", "from_the_defect_Å": 1.49, "in_the_perfect_film": "Zn at 1.98 Å (4 O), Zn at 2.04 Å (4 O), In at 2.20 Å (6 O), In at 2.24 Å (5 O)", "moved_from_there_Å": 1.33, "initial-state_shift_in_r²SCAN_eV": 1.1, "of_which_the_change_from_the_perfect_film_eV": 0.91, "absorption_in_the_perfect_film": {"cross-section_in_Mb_at_every_0.5_eV_from_528_eV": {"r²SCAN, whole hole": "0.00 0.00 0.00 0.00 0.00 0.01 0.06 0.16 0.39 0.70 0.98 1.06 0.93 0.82 0.79 0.79 0.76 0.72 0.73 0.75 0.70 0.60 0.50 0.48 0.50 0.50 0.46 0.42 0.42 0.44 0.45 0.45 0.40 0.34 0.31 0.32 0.34 0.33 0.32 0.31 0.32", "r²SCAN, half a hole": "0.00 0.00 0.00 0.00 0.02 0.05 0.12 0.25 0.44 0.70 0.94 0.98 0.93 0.88 0.90 0.94 0.92 0.94 0.96 0.91 0.84 0.73 0.67 0.67 0.67 0.64 0.56 0.53 0.55 0.54 0.53 0.49 0.43 0.39 0.38 0.40 0.40 0.38 0.37 0.37 0.36", "LAK, whole hole": "0.00 0.00 0.00 0.00 0.00 0.01 0.06 0.19 0.44 0.75 0.99 1.01 0.88 0.80 0.77 0.77 0.73 0.69 0.70 0.71 0.67 0.57 0.47 0.46 0.48 0.49 0.46 0.41 0.42 0.45 0.45 0.44 0.39 0.32 0.30 0.31 0.33 0.32 0.31 0.30 0.31"}, "peaks_in_eV_(and_Mb)": {"r²SCAN, whole hole": "533.4 (1.07), 543.1 (0.45)", "r²SCAN, half a hole": "533.3 (0.99), 536.9 (0.96)", "LAK, whole hole": "533.3 (1.03), 540.4 (0.49), 542.9 (0.45)"}, "edge_eV": {"r²SCAN, whole hole": 531.72, "r²SCAN, half a hole": 531.49, "LAK, whole hole": 531.64}, "mean_energy_eV": {"r²SCAN, whole hole": 538.28, "r²SCAN, half a hole": 538.43, "LAK, whole hole": 538.23}}, "absorption_with_the_defect": {"cross-section_in_Mb_at_every_0.5_eV_from_528_eV": {"r²SCAN, whole hole": "0.00 0.00 0.00 0.00 0.00 0.00 0.01 0.04 0.19 0.60 1.10 1.35 1.35 1.14 0.86 0.67 0.69 0.72 0.60 0.53 0.50 0.45 0.41 0.40 0.43 0.45 0.44 0.39 0.40 0.44 0.44 0.45 0.48 0.48 0.42 0.36 0.35 0.37 0.41 0.44 0.45", "r²SCAN, half a hole": "0.00 0.00 0.00 0.00 0.00 0.01 0.03 0.11 0.31 0.62 0.93 1.19 1.40 1.35 1.04 0.90 0.98 0.90 0.80 0.77 0.67 0.57 0.49 0.50 0.52 0.53 0.49 0.48 0.50 0.51 0.52 0.57 0.60 0.54 0.45 0.40 0.40 0.43 0.47 0.50 0.51", "LAK, whole hole": "0.00 0.00 0.00 0.00 0.00 0.00 0.02 0.07 0.28 0.78 1.24 1.34 1.22 0.98 0.78 0.64 0.68 0.68 0.56 0.51 0.49 0.44 0.40 0.39 0.42 0.44 0.42 0.38 0.39 0.44 0.44 0.44 0.46 0.46 0.41 0.36 0.34 0.36 0.41 0.44 0.44"}, "peaks_in_eV_(and_Mb)": {"r²SCAN, whole hole": "533.7 (1.38), 536.3 (0.73), 540.5 (0.46), 544.2 (0.49)", "r²SCAN, half a hole": "534.2 (1.42), 536.0 (0.98), 540.3 (0.53), 543.9 (0.60)", "LAK, whole hole": "533.4 (1.34), 536.2 (0.70), 540.5 (0.44), 544.2 (0.47)"}, "edge_eV": {"r²SCAN, whole hole": 532.1, "r²SCAN, half a hole": 531.89, "LAK, whole hole": 531.96}, "mean_energy_eV": {"r²SCAN, whole hole": 538.47, "r²SCAN, half a hole": 538.58, "LAK, whole hole": 538.39}}, "change_from_the_perfect_film_eV": {"edge": {"r²SCAN, whole hole": 0.38, "r²SCAN, half a hole": 0.4, "LAK, whole hole": 0.32}, "mean energy": {"r²SCAN, whole hole": 0.2, "r²SCAN, half a hole": 0.14, "LAK, whole hole": 0.16}}, "run_times": ["r²SCAN ground state, with core levels and field gradients, in VASP, 2 runs (152 to 153 atoms): 536 to 735 s each on 16 vCPUs (Intel Xeon).", "r²SCAN single point with a core hole, and its absorption at that density, in VASP, 2 runs (152 to 153 atoms): 1,325 to 1,926 s each on 16 vCPUs (Intel Xeon).", "r²SCAN single point with half a core hole, and its absorption at that density, in VASP, 2 runs (152 to 153 atoms): 1,081 to 2,053 s each on 16 vCPUs (AMD EPYC, Intel Xeon).", "LAK single point with a core hole, and its absorption at that density, in VASP, 2 runs (152 to 153 atoms): 1,369 to 1,797 s each on 16 vCPUs (Intel Xeon).", "LAK ground state, with core levels and field gradients, in VASP, 2 runs (152 to 153 atoms): 746 to 790 s each on 16 vCPUs (AMD EPYC, Intel Xeon)."]}